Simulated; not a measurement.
{"formula": "CaYCuS3", "space_group": "P2_1/m", "property": "refractive index and optical absorption", "method": {"name": "r²SCAN by independent particles, moved to HSE06's gap, without excitons, local fields, phonons or spin–orbit coupling", "program": "dft", "known_error": "In our tests on 54 crystals with direct gaps over 1.2 eV, it missed the refractive index measured below the gap by 3% on average, while Abbe numbers were about a quarter too high, and absorption near the edge was often only half the measured."}, "notes": ["The onsets share the error of HSE06's gap. In our tests on 80 compounds of Cu or Ag, HSE06 missed the measured gap by 0.35 eV on average, and was usually too narrow.", "The remaining notes are on the crystal's structure and ground state.", "r²SCAN puts Cu's and Ag's filled d levels too high, so such a compound's gap is typically 0.6 to 1.1 eV too narrow, and can close."], "caution": "Some of these results are doubtful; see the notes after them.", "structure": {"cell": {"a": 8.017, "b": 3.842, "c": 8.484, "beta": 102.08}, "sites": [["Ca", "2e", 0.1822, 0.25, 0.2336], ["Y", "2e", 0.6706, 0.25, 0.1736], ["Cu", "2e", 0.0844, 0.25, 0.5832], ["S", "2e", 0.0976, 0.25, 0.8603], ["S", "2e", 0.575, 0.25, 0.8379], ["S", "2e", 0.7796, 0.25, 0.4965]], "relaxed_in": "r²SCAN", "starting_structure": "a calculated one from the Open Quantum Materials Database"}, "values": {"refractive_index_at_long_wavelengths": 2.42, "electronic_permittivity": 5.86, "refractive_index_at_589_nm": 2.58, "refractive_index_at_589_nm_by_polarisation": {"at 34° from a": 2.52, "along b": 2.6, "at 46° from c": 2.64}, "birefringence_at_long_wavelengths": 0.08, "birefringence_at_589_nm": 0.118, "abbe_number": null, "onset_of_direct_absorption_at_1_per_μm_eV": 2.42, "onset_above_band_gap_eV": 0.85, "onset_of_direct_absorption_at_10_per_μm_eV": 3.52, "direct_absorption_at_589_nm_per_μm": 0.33, "efficiency_of_an_ideal_solar_cell_0.5_μm_thick_by_direct_absorption_percent": 10.1}, "ground_state": {"method": "r²SCAN", "program": "dft", "energy_above_hull_meV_per_atom": 15, "magnetic_order": "none"}, "notes_on_the_results": {"notes": ["Every transition is moved up by 0.71 eV, which makes the least direct gap 1.57 eV, as in HSE06. That is also its band gap.", "The transition across r²SCAN's least direct gap, at Γ, is forbidden or nearly so: its Kane energy 2|p|²/m is under 0.01 eV. The first transition at that point whose mean Kane energy is 1 eV or more lies 1.66 eV higher.", "Direct absorption that is under 1 per μm, but can still matter in a thick piece, begins at the least direct gap of 1.57 eV.", "Some polarisation reaches 1 per μm at 2.37 eV, and at 2.72 eV all of them do, a spread of 0.34 eV. The first polarisation lies at 26° from c and the last along b, 90° apart.", "Up to 9 eV, the mean ε₂, smoothed by 0.1 eV, has peaks of 5.1 at 3.8 eV, 6.2 at 5.2 eV, 6.2 at 5.9 eV and 8.0 at 8.0 eV.", "Light of 589 nm lies above the direct gap, so the index there is the real part of a complex one, which we haven't tested and which can change fast with the wavelength. The mean index rises by 0.1333 from 656 to 486 nm, for an Abbe number of 11.9, which doesn't count, since the crystal absorbs at or near those wavelengths.", "Sunlight (AM1.5G) offers 26.6 mA/cm² above the band gap of 1.57 eV, of which a film 500 nm thick on a mirror, with no reflection at its front, absorbs 8.8. With only the radiative loss of a perfect absorber with that gap, a film's efficiency would be 10.1%.", "The remaining notes are on the crystal's structure and ground state.", "The crystal lies 15 meV per atom above another structure of this formula, one from OQMD in space group Pnma."]}, "run_times": {"this_property": ["HSE06 single point with band energies (12 atoms, 72 k-points, bands at 4 k-points): 28 s on 16 vCPUs (AMD EPYC).", "r²SCAN single point with independent-particle optics (12 atoms, 144 k-points, 72-point k-mesh for the optics, 127 bands, k·p interpolation between the k-points): 77 s on 4 vCPUs (AMD EPYC).", "r²SCAN single point with independent-particle optics (12 atoms, 144 k-points, 1 k-point for the optics, 38 empty bands): 30 s on 4 vCPUs (AMD EPYC).", "Together these used 15 vCPU-minutes."]}}